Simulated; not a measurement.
{"formula": "CeIn2WO8", "space_group": "Cmmm", "property": "refractive index and optical absorption", "method": {"name": "r²SCAN by independent particles, moved to HSE06's gap, without excitons, local fields, phonons or spin–orbit coupling", "program": "dft", "known_error": "In our tests on 54 crystals with direct gaps over 1.2 eV, it missed the refractive index measured below the gap by 3% on average, while Abbe numbers were about a quarter too high, and absorption near the edge was often only half the measured."}, "notes": ["If p, d or f levels of W form a band edge, spin–orbit coupling mixes them, which can brighten a weak or forbidden transition, though not one that parity forbids, and can shrink the spread between polarisations. r²SCAN misplaces the f levels of Ce, so the transitions from or to them are unreliable.", "The onsets share the error of HSE06's gap. In our three tests on gaps that end in an empty f level, HSE06 without spin–orbit coupling lay 0 to 1.1 eV above the measured optical gap.", "Coordinates of k are in the reciprocal axes of the conventional cell.", "The remaining notes are on the crystal's structure and ground state.", "The gap in r²SCAN is typically 20 to 30% too narrow, by our tests."], "values": {"refractive_index_at_long_wavelengths": 2.12, "electronic_permittivity": 4.51, "refractive_index_at_589_nm": 2.19, "refractive_index_at_589_nm_by_polarisation": {"along a": 2.26, "along b": 2.05, "along c": 2.24}, "birefringence_at_long_wavelengths": 0.195, "birefringence_at_589_nm": 0.218, "abbe_number": 25, "onset_of_direct_absorption_at_1_per_μm_eV": 4.12, "onset_above_band_gap_eV": 0.44, "onset_of_direct_absorption_at_10_per_μm_eV": 4.93, "direct_absorption_at_589_nm_per_μm": 0, "efficiency_of_an_ideal_solar_cell_0.5_μm_thick_by_direct_absorption_percent": 0.0}, "structure": {"cell": {"a": 6.81, "b": 6.918, "c": 6.678}, "sites": [["Ce", "2a", 0, 0, 0], ["In", "4l", 0, 0.5, 0.2591], ["W", "2d", 0, 0, 0.5], ["O", "4g", 0.3098, 0, 0], ["O", "4h", 0.2846, 0, 0.5], ["O", "8n", 0, 0.1866, 0.2884]], "relaxed_in": "r²SCAN", "starting_structure": "a calculated one from the Alexandria database"}, "ground_state": {"method": "r²SCAN", "program": "dft", "energy_above_hull_meV_per_atom": 41, "magnetic_order": "none"}, "notes_on_the_results": {"notes": ["Every transition is moved up by 1.66 eV, which makes the least direct gap 3.88 eV, as in HSE06. The band gap in HSE06 is 3.68 eV, and without phonons nothing is absorbed between the two.", "The transition across r²SCAN's least direct gap, at a point near k = (0, 0.25, 0), is forbidden or nearly so: its Kane energy 2|p|²/m is under 0.01 eV. The first transition at that point whose mean Kane energy is 1 eV or more lies 1.99 eV higher.", "Some polarisation reaches 1 per μm at 4.01 eV, and at 4.23 eV all of them do, a spread of 0.23 eV. By axis, it is first reached at 4.23 eV along a, 4.01 eV along b and 4.11 eV along c.", "Up to 11 eV, the mean ε₂, smoothed by 0.1 eV, has peaks of 8.3 at 6.3 eV and 3.5 at 7.9 eV."]}, "run_times": {"this_property": ["HSE06 single point with band energies (12 atoms, 64 k-points, bands at 1 k-point): 23 s on 16 vCPUs (AMD EPYC).", "r²SCAN single point with independent-particle optics (12 atoms, 96 k-points, 48-point k-mesh for the optics, 102 bands, k·p interpolation between the k-points): 71 s on 4 vCPUs (Intel Xeon).", "r²SCAN single point with independent-particle optics (12 atoms, 96 k-points, 1 k-point for the optics, 35 empty bands): 27 s on 4 vCPUs (Intel Xeon).", "Together these used 13 vCPU-minutes."]}}